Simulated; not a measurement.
{"formula": "VPd9Sn2", "space_group": "P4/mmm", "property": "altermagnetism and spin splitting", "method": {"name": "r²SCAN", "program": "dft", "known_error": "Its classing of a given order agreed with a second analysis for all 137 antiferromagnets in our tests, so it is as sure as the calculated order and structure."}, "notes": ["In the calculated order, spins are opposed in all of the V–V pairs at 3.97 Å and in none at 5.61 Å. The real crystal's pattern can be another.", "The values leave out spin–orbit coupling.", "The remaining notes are on the crystal's structure and ground state.", "r²SCAN can give a metal moments that are too large, or that the real one lacks, and can choose the wrong order."], "structure": {"cell": {"a": 3.966, "c": 11.858}, "sites": [["V", "1a", 0, 0, 0], ["Pd", "1c", 0.5, 0.5, 0], ["Pd", "2e", 0, 0.5, 0.5], ["Pd", "2h", 0.5, 0.5, 0.3302], ["Pd", "4i", 0, 0.5, 0.1588], ["Sn", "2g", 0, 0, 0.3298]], "relaxed_in": "r²SCAN", "starting_structure": "a calculated one from the Alexandria database"}, "values": {"is_altermagnet": false, "largest_spin_moment_within_a_sphere_μB": 1.7}, "ground_state": {"method": "r²SCAN", "program": "dft", "energy_above_hull_meV_per_atom": 3, "magnetic_order": "antiferromagnetic"}, "notes_on_the_results": {"notes": ["It isn't an altermagnet, since a translation takes one spin's atoms to the other's, which makes the two spins' bands the same at every k-point. None of the orders that were searched is one."]}}